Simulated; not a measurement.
{"material": "amorphous SiO₂/largely crystalline HfO₂ with an oxide layer of 75% Pr and 25% Ba", "family": "dipole layers between amorphous silica and largely crystalline hafnia", "design": {"dopant": "Ba", "codopant": "Pr", "share": 75}, "added_cations_1e14_per_cm2": {"Ba": 1.81, "Pr": 5.44}, "method": "Learned potentials made this structure. NEP89 quenched the two films, and PET-MAD relaxed them, and then, with every mass set to 25 u, melted the middle of the stack at 5000 K, held it at 3200 K for 4.5 ps, cooled it to 1400 K in 9 ps and then to 100 K, and relaxed it. r²SCAN in our DFT code at 500 eV (PAW, Γ point, dipole correction) then relaxed it for up to 12 steps, towards 0.12 eV/Å. Atoms tagged 0 stayed where the potentials put them, and those tagged 2 moved as one body. The undoped stacks' and crystalline oxides' values were calculated beforehand in our DFT code, with the same PAW files. A threshold shift is the vacuum step of a blank, which is the same stack with a layer of HfO₂, less this stack's. The learned potential is poor for open 4f shells, so it melted La in place of Pr, and only the DFT relaxation tells the two apart. There Pr is trivalent, with its 4f electrons held in the core, so their levels are left out of the gap.", "check_against_measurements": "This method missed its check: for six elements, differences between mean shifts were 0.32 V off, where 0.25 was allowed and predicting no change gives 0.44. That supports a large change's direction, and not its size. The other quantities are unchecked. No measured shift was compared for Ba. No measured shift was compared for Pr.", "limits": "There is no silicon channel, gate metal or fixed charge, and the layer was put at the interface by hand. The potentials have no explicit long-range electrostatics. PET-MAD's energies favour large dipoles more than r²SCAN's do, so it probably exaggerates differences between layers. The slab's free faces can set its gap. The melt's height is fixed by an assumed volume for each oxide, which the added thickness mostly repeats.", "note": "This is one small glass. Its step scatters from glass to glass by 0.6 to 1.2 V, depending on the layer, so only the mean of many is a prediction. A state's shares are as our DFT code divides it among the atoms, and another division would give other shares.", "caution": "Some of these results are doubtful; see the notes after them.", "zero_of_the_shifts": "The blank only adds HfO₂ to HfO₂, which should shift nothing, yet its vacuum step lies 0.26 ± 0.05 V from that of the stack with no layer, for an unknown cause. So the zero of these shifts is unsure by about that much, and those from the blank were mostly more negative than the measured ones.", "threshold_shift_of_all_cells_V": {"mean": -0.905, "standard_error": 0.081, "cells": 128, "mean_from_the_stack_with_no_layer": -0.641}, "r2SCAN": {"vacuum_step_hafnia_less_silica_eV": -1.891, "slab_gap_eV": 3.782, "highest_filled_state_shares": {"O": 0.94, "Si": 0.01, "Hf": 0.0, "Pr": 0.04, "Ba": 0.01}, "lowest_empty_state_shares": {"O": 0.47, "Si": 0.0, "Hf": 0.52, "Pr": 0.01, "Ba": 0.0}, "threshold_shift_V": 0.476, "largest_force_left_eV_per_angstrom": 0.074, "dopants": {"Ba": {"effective_coordination_number": 6.92, "oxygen_bond_angstrom": 2.78, "share_of_its_oxygens_on_Si": 0.57, "share_of_its_oxygens_on_Hf": 0.64}, "Pr": {"effective_coordination_number": 4.85, "oxygen_bond_angstrom": 2.409, "share_of_its_oxygens_on_Si": 0.58, "share_of_its_oxygens_on_Hf": 0.46}}, "Si_O_Si_bridges": 40, "oxygens_on_one_Si": 16, "O_O_bonds": 0}, "structure_from_the_learned_potentials": {"cell_angstrom": [10.5, 10.5, 29.0], "elements": "O O O O O Si Si O Si Si Si O Si Si O O O Si O Si Si O O Si Si Si O O O O O Si O O O O O O O O Si O O O Si O O O O O O O O Si O O O Si Si O Si Si Si O Si O Si O O O O O Hf O O O Hf O Hf O O O O O O O Hf O O O Hf Hf O O O O Hf O O O O O O Hf Hf O Hf O Hf O O Hf O O Hf Hf O O Hf O Hf O Hf O Hf O Hf O O Hf O Hf O O Hf O O O O O O O Hf Hf O O O O Pr O Pr O Pr O Ba Pr O Pr O Pr O Ba O", "tags": "1010110000001111001011010011000100110011101000010101110010110100101101102112222212121122122122212121111111122221112221122112111222121212212112111111111111111111111", "positions_angstrom": [[9.853, 9.843, 9.463], [6.463, 9.793, 5.0], [8.327, 8.396, 11.066], [7.145, 3.904, 5.381], [8.774, 2.225, 12.85], [9.346, 0.722, 8.76], [5.062, 9.721, 5.838], [4.737, 3.018, 5.924], [2.286, 0.317, 5.918], [1.471, 7.931, 7.187], [6.609, 5.971, 8.274], [3.157, 4.156, 7.654], [6.048, 6.474, 12.882], [9.881, 8.832, 10.761], [1.582, 8.134, 8.784], [9.744, 5.873, 20.316], [5.326, 6.929, 7.899], [5.747, 4.28, 6.116], [0.083, 7.353, 10.599], [3.699, 2.698, 7.114], [5.017, 8.51, 14.568], [4.856, 2.999, 10.835], [3.79, 0.089, 5.282], [4.652, 3.801, 12.246], [8.681, 3.822, 5.949], [6.807, 9.943, 8.268], [4.408, 9.871, 13.927], [2.48, 7.885, 11.374], [4.597, 8.189, 5.729], [6.177, 4.528, 7.667], [0.676, 4.201, 8.293], [3.83, 2.082, 9.91], [8.748, 3.639, 7.569], [8.982, 10.395, 5.061], [0.779, 1.699, 13.86], [6.897, 6.35, 9.841], [1.889, 9.407, 6.63], [8.011, 6.479, 7.553], [9.815, 2.1, 9.463], [7.689, 0.69, 8.821], [2.143, 4.336, 8.924], [4.516, 2.015, 8.333], [4.332, 2.02, 15.536], [9.978, 0.842, 7.278], [9.97, 1.032, 5.662], [5.452, 10.163, 7.378], [8.366, 7.775, 5.238], [2.488, 3.054, 9.842], [2.732, 6.909, 6.935], [10.445, 9.672, 11.996], [0.962, 0.732, 5.054], [5.626, 5.137, 12.047], [3.4, 0.743, 10.688], [1.676, 7.256, 10.135], [9.45, 2.54, 5.302], [2.49, 1.681, 6.792], [2.213, 5.23, 15.406], [7.912, 9.303, 5.579], [6.907, 7.856, 10.496], [6.379, 9.004, 9.512], [9.066, 6.73, 6.293], [10.005, 2.67, 13.831], [4.341, 6.862, 6.59], [4.889, 5.607, 5.684], [5.699, 2.701, 14.931], [9.337, 5.275, 5.611], [9.74, 3.641, 8.862], [6.03, 7.757, 11.848], [0.046, 7.358, 6.623], [2.18, 5.727, 9.792], [9.174, 4.529, 10.054], [7.828, 9.237, 7.213], [9.629, 9.417, 22.46], [4.568, 4.697, 18.192], [6.64, 8.435, 18.975], [0.242, 0.667, 22.18], [6.961, 7.667, 23.55], [5.809, 2.417, 23.99], [4.37, 2.415, 22.47], [3.001, 9.409, 23.932], [9.531, 9.372, 20.306], [0.557, 5.918, 23.996], [1.952, 5.602, 19.731], [5.81, 5.92, 23.99], [6.919, 1.655, 15.172], [9.554, 2.621, 20.181], [6.962, 4.168, 23.556], [3.0, 5.912, 23.944], [4.095, 9.522, 20.263], [0.243, 4.166, 22.183], [9.627, 2.418, 22.462], [2.787, 7.512, 19.801], [2.964, 0.666, 21.985], [5.49, 4.165, 22.174], [3.001, 2.408, 23.949], [4.179, 0.625, 18.225], [9.628, 5.918, 22.458], [1.247, 0.168, 19.506], [0.558, 2.415, 24.0], [7.154, 5.157, 19.211], [6.116, 10.258, 17.0], [4.143, 2.427, 20.41], [9.092, 7.696, 17.494], [7.579, 3.303, 19.783], [7.384, 8.656, 16.784], [1.29, 8.099, 14.308], [9.701, 7.645, 19.384], [5.491, 7.664, 22.164], [4.372, 5.913, 22.469], [2.967, 7.653, 21.984], [8.248, 2.421, 23.928], [8.399, 1.278, 16.581], [10.222, 4.276, 13.427], [4.397, 6.042, 20.412], [1.71, 7.663, 23.569], [1.708, 4.162, 23.576], [8.217, 4.167, 21.971], [10.235, 1.134, 17.507], [5.789, 6.587, 18.886], [8.217, 0.671, 21.97], [6.958, 0.668, 23.553], [8.78, 9.895, 15.77], [3.01, 0.805, 19.863], [8.249, 9.418, 23.92], [3.502, 4.207, 19.748], [10.18, 4.6, 17.794], [6.033, 10.443, 19.022], [2.965, 4.155, 21.992], [0.559, 9.415, 23.997], [4.374, 9.414, 22.462], [1.062, 7.961, 18.861], [1.71, 0.663, 23.571], [1.919, 3.001, 19.17], [0.245, 7.668, 22.175], [0.363, 4.316, 19.521], [5.81, 9.417, 23.983], [8.249, 5.921, 23.922], [3.95, 7.355, 18.281], [8.22, 7.665, 21.968], [6.532, 1.694, 19.855], [7.878, 2.891, 17.838], [5.488, 0.667, 22.168], [9.847, 0.674, 19.378], [4.131, 0.112, 16.171], [8.091, 0.089, 18.385], [4.202, 8.448, 15.963], [5.526, 2.88, 13.303], [3.25, 4.324, 12.751], [1.611, 5.874, 13.362], [9.399, 2.745, 15.418], [2.257, 10.058, 12.39], [6.617, 8.622, 14.846], [8.128, 4.842, 16.558], [6.519, 6.721, 16.953], [1.55, 2.724, 16.247], [8.195, 4.309, 12.001], [5.999, 4.166, 15.569], [4.161, 5.823, 16.156], [7.485, 6.109, 13.465], [0.66, 8.976, 16.138], [4.83, 6.982, 13.9], [7.891, 10.343, 13.168], [2.218, 0.11, 16.187]]}, "structure_after_r2SCAN": {"cell_angstrom": [10.5, 10.5, 29.0], "elements": "O O O O O Si Si O Si Si Si O Si Si O O O Si O Si Si O O Si Si Si O O O O O Si O O O O O O O O Si O O O Si O O O O O O O O Si O O O Si Si O Si Si Si O Si O Si O O O O O Hf O O O Hf O Hf O O O O O O O Hf O O O Hf Hf O O O O Hf O O O O O O Hf Hf O Hf O Hf O O Hf O O Hf Hf O O Hf O Hf O Hf O Hf O Hf O O Hf O Hf O O Hf O O O O O O O Hf Hf O O O O Pr O Pr O Pr O Ba Pr O Pr O Pr O Ba O", "tags": "1010110000001111001011010011000100110011101000010101110010110100101101102112222212121122122122212121111111122221112221122112111222121212212112111111111111111111111", "positions_angstrom": [[9.892, 9.849, 9.415], [6.463, 9.793, 5.0], [8.4, 8.387, 10.978], [7.145, 3.904, 5.381], [9.003, 2.128, 12.683], [9.354, 0.733, 8.757], [5.062, 9.721, 5.838], [4.737, 3.018, 5.924], [2.286, 0.317, 5.918], [1.471, 7.931, 7.187], [6.609, 5.971, 8.274], [3.157, 4.156, 7.654], [6.248, 6.383, 12.822], [9.951, 8.823, 10.696], [1.632, 8.134, 8.781], [10.028, 5.758, 20.086], [5.326, 6.929, 7.899], [5.747, 4.28, 6.116], [0.136, 7.341, 10.556], [3.699, 2.698, 7.114], [5.197, 8.424, 14.399], [4.892, 2.977, 10.76], [3.79, 0.089, 5.282], [4.823, 3.756, 12.177], [8.681, 3.822, 5.949], [6.807, 9.943, 8.268], [4.602, 9.791, 13.77], [2.533, 7.812, 11.376], [4.597, 8.189, 5.729], [6.177, 4.528, 7.667], [0.676, 4.201, 8.293], [3.826, 2.051, 9.899], [8.748, 3.639, 7.569], [8.982, 10.395, 5.061], [1.034, 1.61, 13.633], [6.919, 6.343, 9.824], [1.889, 9.407, 6.63], [8.011, 6.479, 7.553], [9.805, 2.115, 9.468], [7.694, 0.692, 8.821], [2.147, 4.311, 8.923], [4.516, 2.015, 8.333], [4.546, 1.937, 15.341], [9.978, 0.842, 7.278], [9.97, 1.032, 5.662], [5.452, 10.163, 7.378], [8.366, 7.775, 5.238], [2.487, 3.03, 9.841], [2.732, 6.909, 6.935], [10.493, 9.657, 11.937], [0.962, 0.732, 5.054], [5.828, 5.066, 11.955], [3.425, 0.723, 10.692], [1.728, 7.236, 10.118], [9.45, 2.54, 5.302], [2.49, 1.681, 6.792], [2.332, 5.288, 15.339], [7.912, 9.303, 5.579], [6.976, 7.843, 10.455], [6.388, 8.999, 9.514], [9.066, 6.73, 6.293], [10.256, 2.585, 13.616], [4.341, 6.862, 6.59], [4.889, 5.607, 5.684], [5.919, 2.618, 14.768], [9.337, 5.275, 5.611], [9.741, 3.652, 8.851], [6.182, 7.709, 11.855], [0.046, 7.358, 6.623], [2.206, 5.697, 9.796], [9.175, 4.58, 10.004], [7.828, 9.237, 7.213], [9.919, 9.3, 22.218], [4.858, 4.585, 17.967], [6.909, 8.316, 18.754], [0.532, 0.55, 21.939], [7.25, 7.55, 23.309], [6.099, 2.3, 23.748], [4.66, 2.298, 22.229], [3.291, 9.292, 23.691], [9.821, 9.25, 20.064], [0.847, 5.801, 23.754], [2.233, 5.49, 19.517], [6.1, 5.804, 23.748], [7.134, 1.572, 15.012], [9.839, 2.514, 19.938], [7.251, 4.051, 23.314], [3.29, 5.795, 23.702], [4.362, 9.4, 20.026], [0.532, 4.048, 21.942], [9.916, 2.3, 22.221], [3.067, 7.4, 19.558], [3.254, 0.549, 21.744], [5.779, 4.048, 21.933], [3.291, 2.291, 23.707], [4.445, 0.521, 18.018], [9.918, 5.8, 22.217], [1.505, 0.076, 19.279], [0.847, 2.298, 23.758], [7.46, 5.046, 18.92], [6.356, 10.136, 16.792], [4.428, 2.32, 20.178], [9.359, 7.595, 17.267], [7.859, 3.192, 19.538], [7.631, 8.563, 16.554], [1.513, 8.13, 14.142], [9.976, 7.522, 19.148], [5.781, 7.546, 21.923], [4.662, 5.796, 22.228], [3.257, 7.536, 21.743], [8.538, 2.304, 23.686], [8.667, 1.188, 16.349], [10.461, 4.198, 13.235], [4.694, 5.924, 20.178], [1.999, 7.546, 23.328], [1.998, 4.045, 23.334], [8.507, 4.05, 21.73], [10.503, 0.988, 17.27], [6.077, 6.469, 18.651], [8.507, 0.554, 21.729], [7.248, 0.551, 23.312], [9.014, 9.797, 15.54], [3.263, 0.72, 19.621], [8.538, 9.301, 23.679], [3.78, 4.091, 19.501], [10.442, 4.5, 17.582], [6.292, 10.322, 18.802], [3.255, 4.038, 21.75], [0.848, 9.298, 23.756], [4.664, 9.297, 22.22], [1.335, 7.849, 18.619], [2.0, 0.546, 23.33], [2.206, 2.882, 18.92], [0.535, 7.551, 21.934], [0.649, 4.204, 19.282], [6.099, 9.3, 23.742], [8.539, 5.804, 23.681], [4.218, 7.203, 18.046], [8.509, 7.548, 21.727], [6.826, 1.584, 19.619], [8.16, 2.77, 17.613], [5.777, 0.55, 21.927], [10.1, 0.562, 19.14], [4.344, 0.028, 15.979], [8.348, -0.04, 18.143], [4.415, 8.365, 15.807], [5.787, 2.799, 13.136], [3.478, 4.282, 12.811], [1.792, 5.887, 13.244], [9.653, 2.659, 15.204], [2.27, 10.039, 12.434], [6.802, 8.531, 14.65], [8.337, 4.762, 16.375], [6.778, 6.619, 16.725], [1.809, 2.699, 16.02], [8.304, 4.188, 11.968], [6.214, 4.077, 15.409], [4.383, 5.777, 15.981], [7.668, 5.992, 13.437], [0.823, 8.947, 16.032], [5.0, 6.862, 13.813], [7.937, 10.317, 12.983], [2.447, 0.047, 16.011]]}, "notes_on_the_results": {"known_limit": "Where our DFT code holds a lanthanide's 4f shell in the core, it uses pslibrary's PAW files with an added f projector. That projector was set by agreement with VASP, so a repeat in VASP isn't wholly independent. "}, "run_times": ["melt and quench of 2 cells with the learned potential PET-MAD, 64 runs (163 atoms): 4,009 to 5,451 s each on 4 vCPUs (AMD EPYC).", "r²SCAN relaxation in our DFT code, 128 runs (163 atoms): 138 to 1,197 s each on 16 vCPUs (AMD EPYC, Intel Xeon).", "HSE06 single point in our DFT code, 4 runs (163 atoms): 580 to 788 s each on 16 vCPUs (AMD EPYC)."]}